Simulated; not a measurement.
{"formula": "Ni3Pt4B2", "space_group": "C2/m", "property": "optical response and colour of a metal", "method": {"name": "r²SCAN", "program": "dft", "known_error": "In our tests on 21 metals, its reflectance near 633 nm missed the measured one by 4 percentage points in the median, but by 19 to 28 in copper, TiN and AuAl₂, and in an earlier test by 38 in VN."}, "notes": ["The spectrum is that of independent particles, without local fields or spin–orbit coupling. The free electrons' damping isn't calculated, but taken as 0.1 eV. The transitions between bands are smeared by 0.1 eV, and their lifetimes, which would smooth peaks and dips, are left out.", "A reflectance is a flat surface's at normal incidence, and the colour is that of its mirror reflection in daylight. They and ε are means over polarisations. The film is free-standing and has that mean ε, and the sunlight is AM1.5G. The sphere is far smaller than the wavelength, and a value for a range is a mean over photon energy.", "The lowest plasmon is taken as the first energy at which ε₁ rises through zero with an ε₂ under 2, or under 5 if that zero is sharp. The strongest peak of energy loss can lie far higher. Over 8 eV ε₁ often grazes zero, so the plasmon can be many eV wide, and another zero could have counted. Its energy hasn't been tested against measurement."], "values": {"unscreened_plasma_energy_of_free_electrons_eV": 4.6, "least_unscreened_plasma_energy_over_polarisations_eV": 4.03, "polarisation_of_plasmon_and_onset": "in the direction in which the crystal conducts best", "lowest_plasmon_eV": 23.84, "interband_onset_eV": null, "reflectance_percent": {"450 nm": 55, "550 nm": 59, "633 nm": 62, "650 nm": 64}, "permittivity_at_633_nm": {"ε1": -8.4, "ε2": 18}, "interband_ε2": {"0.5 eV": 106, "0.75 eV": 70, "1 eV": 48, "1.25 eV": 36, "1.5 eV": 30, "2 eV": 18, "3 eV": 11, "5 eV": 7.3}, "plasmonic_quality_−ε1/ε2_at_633_nm": 0.46, "colour_CIELAB": {"L*": 81, "a*": 1, "b*": 4, "C*": 4}, "sunlight_absorbed_by_an_opaque_piece_percent": 34, "daylight_through_a_10_nm_film_percent": 24, "width_of_hyperbolic_range_eV": 0.0, "absorption_of_a_small_sphere_in_water_um2_per_um3": {"400 to 700 nm": 18, "700 to 1350 nm": 3.9}, "mean_interband_ε2_from_800_to_2500_nm": 54}, "structure": {"cell": {"a": 13.075, "b": 2.774, "c": 6.825, "beta": 120.45}, "sites": [["Ni", "2a", 0, 0, 0], ["Ni", "4i", 0.084, 0, 0.4686], ["Pt", "4i", 0.2199, 0, 0.2716], ["Pt", "4i", 0.3945, 0, 0.1701], ["B", "4i", 0.4098, 0, 0.7329]], "relaxed_in": "r²SCAN", "starting_structure": "a calculated one from the Alexandria database"}, "ground_state": {"method": "r²SCAN", "program": "dft", "energy_above_hull_meV_per_atom": 110, "magnetic_order": "none"}, "notes_on_the_results": {"notes": ["The free electrons' plasma energy is 4.60 eV (5.5 along b, 4.2 at 16° from a and 4.0 at 15° from c). The plasmon is given for light polarised in the direction in which the crystal conducts best. That polarisation's ε₁ first rises through zero at 5.55 eV, but with an ε₂ of 5.8 that is too damped to count as a plasmon. The lowest zero that is sharp, or has little loss, is the plasmon at 23.84 eV.", "For light polarised in the direction in which the crystal conducts best, the ε₂ of the transitions between bands is already over 1 at 0.3 eV, the lowest energy that is looked at, so no onset is given. A clear window, in which it stays under 1 just above the plasmon, is looked for only where the plasmon lies under 5 eV.", "At 633 nm, depending on the polarisation, the reflectance runs from 58 to 66%, a contrast of 9 points by the unrounded values.", "The absorption of a small sphere of it in water has no strong, clear peak between 0.5 and 5 eV, but rises to 56 μm² per μm³ by 5 eV. The sphere's plasmon needs ε₁ near −3.5 and a small ε₂.", "From 3.24 eV to 5.54 eV, ε₁ is negative for one polarisation and positive for another, and that is the widest of several such stretches. But to count as hyperbolic it has to be larger in size than ε₂ in both, and no such range is 0.05 eV wide. Within that stretch it comes nearest at 4.13 eV, where ε is −1.1 + 7.0i at 4° from c and 1.4 + 8.6i nearly perpendicular to the bc plane."]}, "run_times": {"this_property": ["r²SCAN single point with independent-particle optics (9 atoms, 540 k-points, 270-point k-mesh for the optics, 138 bands, k·p interpolation between the k-points): 2.2 min on 4 vCPUs (Intel Xeon)."]}}